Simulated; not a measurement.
{"formula": "TiNiGe", "space_group": "Pnma", "property": "optical response and colour of a metal", "method": {"name": "r²SCAN", "program": "dft", "known_error": "In our tests on 21 metals, its reflectance near 633 nm missed the measured one by 4 percentage points in the median, but by 19 to 28 in copper, TiN and AuAl₂, and in an earlier test by 38 in VN."}, "notes": ["The spectrum is that of independent particles, without local fields or spin–orbit coupling. The free electrons' damping isn't calculated, but taken as 0.1 eV. The transitions between bands are smeared by 0.1 eV, and their lifetimes, which would smooth peaks and dips, are left out.", "A reflectance is a flat surface's at normal incidence, and the colour is that of its mirror reflection in daylight. They and ε are means over polarisations. The film is free-standing and has that mean ε, and the sunlight is AM1.5G. The sphere is far smaller than the wavelength, and a value for a range is a mean over photon energy.", "The remaining notes are on the crystal's structure and ground state.", "A real form can lie above another if it is made at high pressure or temperature. DFT can also misrank two forms, as r²SCAN puts rutile above anatase, and hcp Co above bcc."], "caution": "Some of these results are doubtful; see the notes after them.", "values": {"unscreened_plasma_energy_of_free_electrons_eV": null, "polarisation_of_plasmon_and_onset": "none, as they are those of the mean ε", "lowest_plasmon_eV": null, "interband_onset_eV": null, "reflectance_percent": {"450 nm": 50, "550 nm": 54, "633 nm": 54, "650 nm": 55}, "permittivity_at_633_nm": {"ε1": 2.0, "ε2": 24}, "interband_ε2": {"0.5 eV": 38, "0.75 eV": 48, "1 eV": 47, "1.25 eV": 34, "1.5 eV": 27, "2 eV": 24, "3 eV": 12, "5 eV": 10}, "colour_CIELAB": {"L*": 78, "a*": -2, "b*": 3, "C*": 4}, "sunlight_absorbed_by_an_opaque_piece_percent": 44, "daylight_through_a_10_nm_film_percent": 21, "width_of_hyperbolic_range_eV": 0.0, "absorption_of_a_small_sphere_in_water_um2_per_um3": {"400 to 700 nm": 15, "700 to 1350 nm": 4.2}, "mean_interband_ε2_from_800_to_2500_nm": 41}, "structure": {"cell": {"a": 6.231, "b": 3.723, "c": 7.092}, "sites": [["Ti", "4c", 0.0246, 0.25, 0.1874], ["Ni", "4c", 0.1374, 0.25, 0.56], ["Ge", "4c", 0.2575, 0.25, 0.8796]], "relaxed_in": "r²SCAN", "starting_structure": "a calculated one from the Materials Project"}, "ground_state": {"method": "r²SCAN", "program": "dft", "energy_above_hull_meV_per_atom": 48, "magnetic_order": "none"}, "notes_on_the_results": {"notes": ["In this method it is a semimetal, whose few free carriers depend on how the Fermi level is smeared. Their plasma energy comes out about 1.0 eV (0.8 along a, 1.2 along b and 1.0 along c), which is too rough to count as a value, and the plasmon gets none either.", "Up to 8 eV, the mean ε₂ of the transitions between bands has a local peak of 50 at 0.7 eV. It is already over 1 at 0.3 eV, the lowest energy that is looked at, so no onset is given.", "At 633 nm, by axis, ε is 6.4 + 17i along a, 1.5 + 21i along b and −1.9 + 35i along c. Depending on the polarisation, it reflects 46% along a, 54% along b and 63% along c, a contrast of 17 points.", "The absorption of a small sphere of it in water has no strong, clear peak between 0.5 and 5 eV, but rises to 49 μm² per μm³ by 5 eV. The sphere's plasmon needs ε₁ near −3.5 and a small ε₂.", "From 1.92 eV to 3.04 eV, ε₁ is negative for one polarisation and positive for another, and that is the widest of several such stretches. But to count as hyperbolic it has to be larger in size than ε₂ in both, and no such range is 0.05 eV wide. Within that stretch it comes nearest at 2.33 eV, where ε is 6.0 + 18i along a, 0.91 + 19i along b and −7.8 + 23i along c.", "The remaining notes are on the crystal's structure and ground state.", "The crystal lies 48 meV per atom above another structure of this formula, one built by analogy with a form of TiPtGe, in space group F-43m."]}, "run_times": {"this_property": ["r²SCAN single point with independent-particle optics (12 atoms, 360 k-points, 92 empty bands): 51 min on 4 vCPUs (AMD EPYC)."]}}